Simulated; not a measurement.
{"formula": "AgInGeSe4", "space_group": "I-4", "property": "lattice thermal conductivity", "of": {"temperature_K": 600}, "method": {"name": "the phonons' Boltzmann equation with three-phonon, four-phonon and isotope scattering, and wave-like tunnelling between branches, on forces from r²SCAN+rVV10", "program": "The DFT code, phono3py 4.13 and FourPhonon 1.3, with our own scripts for the force constants", "known_error": "In our test of r²SCAN near 300 K on 7 crystals with such strongly damped phonons, it was typically a factor of 1.4 from the measured value, and mostly too low."}, "notes": ["The crystal is taken as perfectly ordered, and any mixing of its elements on one kind of site, as in a solid solution, would usually lower the conductivity, and greatly if their masses differ widely.", "The conductivity is a mean over directions, for the perfect lattice as it is at 0 K, whether or not that survives to this temperature.", "The force constants were fitted to the forces in 206 randomly displaced supercells, with Born charges found by perturbation theory with r²SCAN.", "The strongest bonds set the cubic forces' share, which says little of a loosely held atom.", "The carriers' medians are weighted by the heat that each mode carries, and that of the free path needn't be the product of the other two. These medians follow whichever modes still carry the heat, so more scattering can raise them.", "Branches are counted from the lowest at each wavevector.", "The phonons' mesh has 1,694 wavevectors, and a listed mode's share of the heat is that of all its equivalent wavevectors together. The modes nearest Γ also stand for the longer waves that the mesh misses, so their shares, and those of the lowest frequencies, depend on the mesh. The four-phonon rates are sampled at random, so the lifetime and share of a mode that is scattered mostly that way can be far off.", "Tunnelling between branches is in the conductivity, and is left out of the shares of the heat and of the medians.", "Wavevectors q are in the reciprocal axes of the conventional cell.", "The remaining notes are on the crystal's structure and ground state.", "r²SCAN+rVV10 puts Cu's and Ag's filled d levels too high, so such a compound's gap is typically 0.6 to 1.1 eV too narrow, and can close."], "caution": "Some of these results are doubtful; see the notes after them.", "structure": {"cell": {"a": 6.02, "c": 10.547}, "sites": [["Ag", "2a", 0, 0, 0], ["In", "2b", 0, 0, 0.5], ["Ge", "2c", 0, 0.5, 0.25], ["Se", "8g", 0.2435, 0.2524, 0.356]], "relaxed_in": "r²SCAN+rVV10", "starting_structure": "a calculated one from the Alexandria database"}, "values": {"conductivity_W_per_m_K": 0.77, "conductivity_by_axis_W_per_m_K": {"a": 0.72, "b": 0.72, "c": 0.89}, "isotopically_pure_conductivity_W_per_m_K": 0.77, "conductivity_in_100_nm_grains_W_per_m_K": 0.59, "conductivity_by_axis_within_one_100_nm_grain_W_per_m_K": {"a": 0.55, "b": 0.55, "c": 0.68}, "frequency_below_which_heat_is_carried_in_100_nm_grains_cm-1": {"50%": 26, "90%": 64}, "percent_of_heat_by_the_lowest_three_branches_in_100_nm_grains": 81, "lattice_thermal_diffusivity_mm2_per_s": 0.52, "isochoric_heat_capacity_MJ_per_m3_K": 1.5, "heat_carriers": {"median_free_path_nm": 23, "median_speed_km_per_s": 1.5, "median_lifetime_ps": 13, "percent_of_heat_capacity_that_carries_half_the_heat": 0.51}, "frequency_below_which_heat_is_carried_cm-1": {"50%": 22, "90%": 55}, "percent_of_heat_by_frequency_cm-1": {"0 to 10": 12, "10 to 20": 35, "20 to 30": 24, "30 to 40": 14, "40 to 50": 4, "50 to 60": 3, "60 to 70": 3, "70 to 80": 1, "over 80": 4}, "percent_of_heat_by_branch": {"1": 39, "2": 26, "3": 22, "4": 3, "5": 3, "6": 4, "7 to 21": 5}, "modes_that_carry_the_most_heat": [{"branch": 3, "at": "q = (1/11, 0, 0)", "equivalent_wavevectors": 4, "frequency_cm-1": 15, "speed_km_per_s": 2.9, "lifetime_ps": 34, "percent_of_heat": 4.2}, {"branch": 3, "at": "q = (0, 0, 1/7)", "equivalent_wavevectors": 2, "frequency_cm-1": 13, "speed_km_per_s": 2.9, "lifetime_ps": 76, "percent_of_heat": 4.2}, {"branch": 1, "at": "q = (1/11, 0, 0)", "equivalent_wavevectors": 4, "frequency_cm-1": 7, "speed_km_per_s": 1.4, "lifetime_ps": 130, "percent_of_heat": 4.0}, {"branch": 2, "at": "q = (1/11, 0, 1/7)", "equivalent_wavevectors": 8, "frequency_cm-1": 13, "speed_km_per_s": 1.9, "lifetime_ps": 41, "percent_of_heat": 3.4}, {"branch": 3, "at": "q = (1/11, 0, 1/7)", "equivalent_wavevectors": 8, "frequency_cm-1": 22, "speed_km_per_s": 3.0, "lifetime_ps": 13, "percent_of_heat": 2.9}, {"branch": 1, "at": "q = (1/11, 1/11, 1/7)", "equivalent_wavevectors": 8, "frequency_cm-1": 10, "speed_km_per_s": 1.6, "lifetime_ps": 50, "percent_of_heat": 2.8}, {"branch": 2, "at": "q = (1/11, 0, 0)", "equivalent_wavevectors": 4, "frequency_cm-1": 9, "speed_km_per_s": 1.9, "lifetime_ps": 51, "percent_of_heat": 2.7}, {"branch": 1, "at": "q = (1/11, 0, 1/7)", "equivalent_wavevectors": 8, "frequency_cm-1": 8, "speed_km_per_s": 1.2, "lifetime_ps": 70, "percent_of_heat": 2.4}], "heat_capacity_weighted_anharmonic_linewidth_percent_of_frequency": 5.9, "that_linewidth_without_four_phonon_scattering_percent": 3.5, "cubic_forces_at_classical_thermal_displacements_percent_of_harmonic": 28, "four_phonon_percent_of_heat_carrying_phonons_scattering": 31, "tunnelling_percent_of_conductivity": 14}, "ground_state": {"method": "r²SCAN+rVV10", "program": "dft", "energy_above_hull_meV_per_atom": 19, "magnetic_order": "none"}, "notes_on_the_results": {"notes": ["The conductivity would be 45% higher without four-phonon scattering, and 1% lower in the relaxation-time approximation.", "Our own correction for the longest sound waves, which phono3py's mesh samples poorly, gives 12% of the conductivity.", "The grains' walls are taken to scatter every phonon. The conductivity in grains includes 0.11 W/(m K) of tunnelling, which was calculated again with the walls' scattering added to the modes' widths. The values by axis within one grain include tunnelling.", "Tunnelling isn't calculated again for the mean values without four-phonon scattering and with one isotope of each element, but is held at 0.11 W/(m K).", "By the fitted force constants, the lowest optical mode at Γ is 43 cm⁻¹, with 48% of its kinetic energy on Se and 43% on Ag; and the lowest mode of the waves that double the cell, at q = (1/2, 0, 1/2), is 30 cm⁻¹, with 45% of its kinetic energy on Se, 25% on Ag, 20% on In and 11% on Ge. Under 40 cm⁻¹ the fit can be off by tens of cm⁻¹, and can hide a weak instability. A mode can be low because its atoms are heavy, so these shares needn't show which atom is held most loosely.", "At 600 K its phonons are strongly damped. Heat then also shifts their frequencies, which is left out, and can change the value by a third or more.", "A separate calculation of its harmonic spectrum, by frozen waves, found no imaginary mode at its own wavevectors.", "The remaining notes are on the crystal's structure and ground state.", "The crystal lies 19 meV per atom above another structure of this formula, one from the Materials Project in space group I-4 too but with its atoms arranged differently."]}, "run_times": {"this_property": ["Drawing of randomly displaced supercells: 1 s on 4 vCPUs (Intel Xeon).", "r²SCAN+rVV10 single point, 146 runs: from 8 s (21 atoms, 18 k-points) to 19 s (35 atoms, 16 k-points) on 16 vCPUs (AMD EPYC), summing to 28 min.", "r²SCAN+rVV10 single point, 64 runs: from 18 s (21 atoms, 9 k-points) to 30 s (28 atoms, 2×2×2 k-mesh) on 4 vCPUs (AMD EPYC), summing to 25 min.", "r²SCAN DFPT permittivity and Born charges with their ground state (7 atoms, 5×5×5 k-mesh, further k-points of its own for the field's response): 23 s on 16 vCPUs (AMD EPYC).", "phono3py and FourPhonon, phonon Boltzmann transport with three-phonon scattering and randomly sampled four-phonon processes, after a fit of force constants to given forces (7 atoms, 1,694 three-phonon q-points): 6.3 min on 16 vCPUs (AMD EPYC).", "Together these used 11 vCPU-hours."]}}